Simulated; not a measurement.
{"material": "amorphous SiO₂/largely crystalline HfO₂ with an oxide layer of 50% Ce and 50% Te", "family": "dipole layers between amorphous silica and largely crystalline hafnia", "design": {"dopant": "Ce", "codopant": "Te", "share": 50}, "added_cations_1e14_per_cm2": {"Ce": 3.63, "Te": 3.63}, "method": "Learned potentials made this structure. NEP89 quenched the two films, and PET-MAD relaxed them, and then, with every mass set to 25 u, melted the middle of the stack at 5000 K, held it at 3200 K for 4.5 ps, cooled it to 1400 K in 9 ps and then to 100 K, and relaxed it. r²SCAN at 500 eV (PAW, Γ point, dipole correction) then relaxed it for up to 12 steps, towards 0.12 eV/Å. Atoms tagged 0 stayed where the potentials put them, and those tagged 2 moved as one body. The undoped stacks' and crystalline oxides' values were calculated beforehand in the DFT code, with the same PAW files. A threshold shift is the vacuum step of a blank, which is the same stack with a layer of HfO₂, less this stack's.", "check_against_measurements": "This method missed its check: for six elements, differences between mean shifts were 0.32 V off, where 0.25 was allowed and predicting no change gives 0.44. That supports a large change's direction, and not its size. The other quantities are unchecked. No measured shift was compared for Ce. No measured shift was compared for Te.", "limits": "There is no silicon channel, gate metal or fixed charge, and the layer was put at the interface by hand. The potentials have no explicit long-range electrostatics. PET-MAD's energies favour large dipoles more than r²SCAN's do, so it probably exaggerates differences between layers. The slab's free faces can set its gap. The melt's height is fixed by an assumed volume for each oxide, which the added thickness mostly repeats.", "note": "This is one small glass. Its step scatters from glass to glass by 0.6 to 1.2 V, depending on the layer, so only the mean of many is a prediction. A state's shares are as the DFT code divides it among the atoms, and another division would give other shares.", "zero_of_the_shifts": "The blank only adds HfO₂ to HfO₂, which should shift nothing, yet its vacuum step lies 0.26 ± 0.05 V from that of the stack with no layer, for an unknown cause. So the zero of these shifts is unsure by about that much, and those from the blank were mostly more negative than the measured ones.", "threshold_shift_of_all_cells_V": {"mean": -0.607, "standard_error": 0.07, "cells": 121, "mean_from_the_stack_with_no_layer": -0.352}, "r2SCAN": {"vacuum_step_hafnia_less_silica_eV": -0.979, "slab_gap_eV": 1.692, "highest_filled_state_shares": {"Si": 0.0, "O": 0.93, "Hf": 0.03, "Ce": 0.03, "Te": 0.01}, "lowest_empty_state_shares": {"Si": 0.0, "O": 0.05, "Hf": 0.0, "Ce": 0.95, "Te": 0.0}, "threshold_shift_V": -1.104, "largest_force_left_eV_per_angstrom": 0.169, "dopants": {"Ce": {"effective_coordination_number": 6.39, "oxygen_bond_angstrom": 2.294, "share_of_its_oxygens_on_Si": 0.24, "share_of_its_oxygens_on_Hf": 0.76}, "Te": {"effective_coordination_number": 3.33, "oxygen_bond_angstrom": 1.93, "share_of_its_oxygens_on_Si": 0.46, "share_of_its_oxygens_on_Hf": 0.46}}, "Si_O_Si_bridges": 40, "oxygens_on_one_Si": 16, "O_O_bonds": 0}, "structure_from_the_learned_potentials": {"cell_angstrom": [10.5, 10.5, 30.0], "elements": "Si Si Si O O Si O Si O O O O O Si O Si O Si O O O Si O O Si O O O O O Si Si Si O Si Si O Si O O O O Si O Si O O O O O Si Si O O O Si Si O O O Si O O Si O O O O O O O O Hf O O O Hf O O O O O O O O O O O Hf Hf O O O O Hf O Hf Hf Hf Hf Hf O O O O Hf O Hf O Hf Hf O O O O Hf O O Hf O Hf Hf Hf O O Hf Hf O Hf Hf O O O O Hf O O O O O O O O O O O O Ce O Te O Ce Te O O O Te O O O Ce Ce O O O O Te O", "tags": "100000100111101010100010000011111100110000011010001111111110111101101000122212212212222111111221112121211212122211211122211221112212212111221221111111111111111111111111", "positions_angstrom": [[8.221, 1.846, 11.344], [4.351, 6.326, 8.972], [2.448, 8.462, 8.123], [2.838, 4.144, 6.283], [7.627, 9.33, 5.425], [5.653, 1.527, 7.873], [5.106, 0.817, 9.231], [7.677, 0.293, 6.12], [6.146, 0.677, 6.553], [0.043, 2.545, 14.81], [9.648, 4.454, 16.516], [4.852, 4.044, 11.151], [3.582, 5.202, 13.064], [7.079, 5.138, 6.226], [8.386, 8.318, 13.462], [1.261, 4.443, 6.533], [2.329, 4.476, 10.73], [0.442, 7.311, 6.474], [4.168, 9.563, 11.021], [1.574, 8.473, 6.74], [0.241, 3.421, 5.732], [9.214, 2.897, 6.048], [9.304, 0.417, 13.911], [8.537, 1.519, 5.389], [8.112, 7.9, 6.055], [5.745, 7.101, 8.814], [7.882, 7.853, 7.676], [10.353, 6.924, 7.925], [0.975, 1.443, 12.477], [0.579, 0.152, 10.126], [9.845, 6.801, 9.498], [0.644, 9.097, 10.501], [0.19, 3.223, 16.315], [0.108, 5.569, 10.218], [7.291, 6.694, 8.665], [4.309, 4.074, 6.962], [5.678, 9.271, 13.176], [4.42, 5.36, 14.466], [3.362, 9.729, 8.471], [4.557, 2.524, 7.274], [8.149, 4.062, 5.664], [8.451, 0.153, 7.538], [8.473, 1.536, 8.406], [1.66, 8.306, 9.534], [3.801, 0.059, 9.808], [7.405, 5.312, 7.817], [4.002, 6.381, 10.561], [3.285, 7.091, 8.037], [7.002, 2.208, 8.476], [9.685, 7.836, 5.621], [4.191, 9.31, 12.642], [10.157, 1.715, 13.473], [8.284, 6.451, 9.866], [7.096, 2.965, 10.908], [9.718, 8.365, 15.879], [6.091, 2.906, 14.932], [1.25, 1.445, 10.864], [8.836, 1.285, 9.965], [2.844, 6.259, 18.915], [4.376, 4.826, 8.396], [3.634, 5.075, 11.45], [9.234, 2.54, 12.385], [0.632, 2.773, 10.158], [1.025, 4.304, 9.78], [0.984, 4.418, 8.153], [2.828, 1.23, 10.429], [3.305, 7.9, 13.048], [9.368, 2.627, 7.646], [5.761, 6.258, 14.405], [7.318, 6.586, 5.491], [1.026, 5.926, 5.895], [5.529, 4.662, 6.036], [6.395, 9.618, 20.399], [3.85, 6.374, 22.788], [6.337, 1.128, 24.548], [3.85, 9.874, 22.79], [3.349, 8.312, 18.462], [6.379, 6.375, 22.591], [1.132, 6.37, 22.612], [0.551, 7.093, 13.745], [6.336, 4.626, 24.545], [3.537, 1.12, 24.608], [6.852, 9.208, 15.686], [8.777, 8.122, 24.611], [1.091, 4.621, 24.568], [6.337, 8.131, 24.541], [9.106, 2.867, 22.796], [7.764, 8.242, 20.874], [9.202, 1.337, 18.884], [5.675, 7.524, 16.022], [5.028, 7.37, 17.933], [10.367, 5.038, 20.752], [2.708, 2.974, 19.004], [6.379, 9.881, 22.587], [2.388, 6.372, 24.191], [8.29, 0.45, 17.309], [1.55, 6.316, 20.554], [8.849, 6.717, 20.459], [10.224, 1.119, 23.091], [1.032, 9.917, 20.37], [7.63, 9.872, 24.176], [5.381, 4.783, 18.041], [1.133, 9.872, 22.61], [2.414, 4.64, 21.056], [7.045, 9.123, 18.493], [2.388, 2.87, 24.191], [9.405, 7.064, 18.606], [10.221, 4.619, 23.094], [5.599, 2.109, 18.706], [7.629, 6.372, 24.178], [2.388, 9.872, 24.192], [9.106, 9.87, 22.794], [7.435, 6.809, 16.629], [5.044, 8.085, 20.927], [6.381, 2.87, 22.588], [3.82, 1.236, 19.327], [2.314, 8.366, 20.232], [5.158, 1.119, 20.98], [7.629, 2.869, 24.177], [3.537, 8.121, 24.607], [4.968, 4.624, 23.072], [1.47, 2.943, 20.565], [8.817, 8.738, 17.671], [1.134, 2.866, 22.609], [3.852, 2.873, 22.792], [7.416, 10.069, 13.867], [6.571, 2.605, 20.371], [4.734, 9.922, 19.008], [4.967, 8.125, 23.07], [4.969, 1.124, 23.071], [6.433, 3.372, 13.384], [1.092, 8.123, 24.568], [8.775, 4.619, 24.609], [7.382, 5.583, 19.703], [10.222, 8.122, 23.093], [10.057, 9.845, 18.946], [2.263, 10.449, 18.538], [3.153, 10.3, 13.417], [1.093, 1.123, 24.568], [8.779, 1.118, 24.61], [3.714, 6.08, 15.747], [9.107, 6.371, 22.799], [3.536, 4.623, 24.606], [2.044, 8.538, 16.964], [8.167, 3.092, 19.14], [4.653, 3.782, 15.08], [1.701, 3.83, 16.359], [7.818, 4.816, 17.557], [3.851, 1.332, 17.102], [2.585, 10.415, 16.539], [7.267, 0.779, 12.129], [6.124, 0.366, 17.116], [9.298, 7.094, 14.555], [5.275, 4.264, 20.922], [10.402, 1.391, 20.675], [9.821, 8.246, 10.251], [1.734, 8.759, 13.757], [2.376, 1.105, 20.796], [1.04, 9.072, 12.051], [4.294, 9.426, 16.364], [3.462, 4.355, 17.322], [5.298, 6.1, 19.935], [7.043, 3.356, 16.114], [0.003, 7.97, 21.014], [6.135, 1.266, 14.884], [7.636, 0.821, 20.248], [5.586, 2.483, 11.914], [0.013, 2.201, 17.586]]}, "structure_after_r2SCAN": {"cell_angstrom": [10.5, 10.5, 30.0], "elements": "Si Si Si O O Si O Si O O O O O Si O Si O Si O O O Si O O Si O O O O O Si Si Si O Si Si O Si O O O O Si O Si O O O O O Si Si O O O Si Si O O O Si O O Si O O O O O O O O Hf O O O Hf O O O O O O O O O O O Hf Hf O O O O Hf O Hf Hf Hf Hf Hf O O O O Hf O Hf O Hf Hf O O O O Hf O O Hf O Hf Hf Hf O O Hf Hf O Hf Hf O O O O Hf O O O O O O O O O O O O Ce O Te O Ce Te O O O Te O O O Ce Ce O O O O Te O", "tags": "100000100111101010100010000011111100110000011010001111111110111101101000122212212212222111111221112121211212122211211122211221112212212111221221111111111111111111111111", "positions_angstrom": [[8.336, 1.869, 11.319], [4.351, 6.326, 8.972], [2.448, 8.462, 8.123], [2.838, 4.144, 6.283], [7.627, 9.33, 5.425], [5.653, 1.527, 7.873], [5.136, 0.794, 9.222], [7.677, 0.293, 6.12], [6.146, 0.677, 6.553], [0.233, 2.312, 14.85], [9.969, 4.461, 16.249], [4.872, 3.962, 10.91], [3.669, 5.003, 12.961], [7.079, 5.138, 6.226], [8.477, 8.135, 13.091], [1.261, 4.443, 6.533], [2.338, 4.447, 10.68], [0.442, 7.311, 6.474], [4.184, 9.563, 11.01], [1.574, 8.473, 6.74], [0.241, 3.421, 5.732], [9.214, 2.897, 6.048], [9.447, 0.272, 13.727], [8.537, 1.519, 5.389], [8.112, 7.9, 6.055], [5.745, 7.101, 8.814], [7.882, 7.853, 7.676], [10.353, 6.924, 7.925], [1.095, 1.442, 12.431], [0.631, 0.134, 10.098], [9.849, 6.797, 9.499], [0.664, 9.082, 10.494], [0.499, 3.207, 16.23], [0.102, 5.554, 10.216], [7.291, 6.694, 8.665], [4.309, 4.074, 6.962], [5.748, 9.125, 13.08], [4.586, 5.272, 14.285], [3.362, 9.729, 8.471], [4.557, 2.524, 7.274], [8.149, 4.062, 5.664], [8.451, 0.153, 7.538], [8.473, 1.536, 8.406], [1.672, 8.277, 9.53], [3.823, 0.048, 9.8], [7.405, 5.312, 7.817], [4.022, 6.348, 10.552], [3.285, 7.091, 8.037], [7.002, 2.208, 8.476], [9.685, 7.836, 5.621], [4.228, 9.183, 12.61], [10.29, 1.62, 13.447], [8.285, 6.455, 9.862], [7.247, 3.001, 10.835], [9.947, 8.102, 15.392], [6.273, 2.904, 14.678], [1.3, 1.437, 10.818], [8.92, 1.286, 9.933], [3.207, 6.112, 18.684], [4.376, 4.826, 8.396], [3.684, 4.985, 11.352], [9.327, 2.504, 12.421], [0.642, 2.756, 10.132], [1.017, 4.292, 9.77], [0.984, 4.418, 8.153], [2.872, 1.25, 10.374], [3.371, 7.726, 12.832], [9.368, 2.627, 7.646], [5.884, 6.195, 14.076], [7.318, 6.586, 5.491], [1.026, 5.926, 5.895], [5.529, 4.662, 6.036], [6.447, 9.572, 19.944], [3.806, 6.296, 22.299], [6.294, 1.05, 24.058], [3.806, 9.796, 22.3], [3.582, 8.205, 18.324], [6.336, 6.296, 22.101], [1.089, 6.292, 22.122], [0.584, 6.808, 13.292], [6.293, 4.547, 24.055], [3.494, 1.042, 24.118], [7.197, 9.192, 15.423], [8.733, 8.044, 24.121], [1.048, 4.543, 24.078], [6.294, 8.052, 24.051], [9.063, 2.789, 22.306], [7.509, 7.852, 20.239], [9.242, 1.22, 18.508], [5.789, 7.512, 15.677], [5.278, 7.35, 17.612], [10.484, 4.975, 20.153], [2.85, 2.933, 18.638], [6.335, 9.803, 22.097], [2.345, 6.293, 23.701], [8.497, 0.449, 16.82], [1.739, 6.114, 20.176], [9.024, 6.616, 19.941], [10.181, 1.041, 22.601], [1.049, 9.794, 19.892], [7.586, 9.794, 23.686], [5.865, 4.841, 17.663], [1.09, 9.794, 22.12], [2.43, 4.412, 20.677], [7.196, 9.162, 18.057], [2.345, 2.792, 23.701], [9.312, 6.984, 18.072], [10.178, 4.541, 22.604], [5.512, 2.201, 18.214], [7.586, 6.294, 23.688], [2.345, 9.793, 23.702], [9.063, 9.792, 22.304], [7.646, 6.829, 16.091], [4.931, 8.094, 20.411], [6.338, 2.792, 22.098], [3.809, 1.141, 18.901], [2.293, 8.184, 19.909], [5.157, 1.122, 20.494], [7.586, 2.79, 23.687], [3.493, 8.043, 24.118], [4.924, 4.546, 22.582], [1.393, 2.829, 20.01], [8.844, 8.717, 17.048], [1.09, 2.787, 22.119], [3.809, 2.794, 22.302], [7.596, 9.883, 13.566], [6.54, 2.679, 19.856], [4.901, 9.896, 18.582], [4.924, 8.047, 22.58], [4.926, 1.046, 22.581], [6.417, 3.406, 13.126], [1.049, 8.045, 24.078], [8.732, 4.54, 24.119], [7.684, 5.163, 19.583], [10.179, 8.044, 22.603], [10.13, 9.74, 18.427], [2.4, 10.187, 18.181], [3.207, 10.089, 13.486], [1.05, 1.045, 24.078], [8.736, 1.04, 24.12], [3.929, 6.038, 15.555], [9.063, 6.293, 22.309], [3.492, 4.545, 24.116], [2.517, 8.26, 16.629], [8.148, 2.926, 18.561], [4.854, 3.741, 14.983], [2.013, 3.771, 16.168], [8.069, 4.798, 17.194], [3.909, 1.128, 16.72], [2.834, 10.135, 16.093], [7.342, 0.77, 12.0], [6.261, 0.396, 16.774], [9.315, 6.838, 14.163], [5.232, 4.265, 20.431], [10.349, 1.199, 20.32], [9.832, 8.243, 10.25], [1.748, 8.38, 13.625], [2.32, 1.032, 20.306], [1.101, 9.099, 12.032], [4.64, 9.376, 15.836], [3.801, 4.309, 17.178], [5.758, 6.17, 19.636], [7.398, 3.409, 15.654], [-0.082, 7.983, 20.544], [6.236, 1.278, 14.66], [7.592, 0.787, 19.741], [5.67, 2.452, 11.686], [0.285, 2.376, 17.678]]}, "run_times": ["melt and quench of 2 cells with the learned potential PET-MAD, 64 runs (168 atoms): 3,313 to 7,117 s each on 4 vCPUs (AMD EPYC).", "r²SCAN relaxation, 127 runs (168 atoms): 425 to 18,325 s each on 16 vCPUs (AMD EPYC, Intel Xeon).", "HSE06 single point, 4 runs (168 atoms): 764 to 3,109 s each on 16 vCPUs (AMD EPYC, Intel Xeon)."]}